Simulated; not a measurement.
{"formula": "C14H14MnN4O4", "space_group": "Iba2", "property": "electric field gradients and quadrupole couplings", "method": {"name": "r²SCAN+rVV10", "program": "dft", "known_error": "In our tests on 74 crystals, none a known magnet or with a U, 83 quadrupole couplings lay typically 10% from the measured ones, but small ones can be far off, and in four salts with nearly degenerate d orbitals Fe's Mössbauer splittings were mostly 1.6 to 3 times too large."}, "notes": ["The gradients are for atoms at rest. Vzz is the tensor's principal value of largest size. A coupling is the size of eQVzz/h, for the isotope's tabulated quadrupole moment Q (Stone, IAEA, INDC(NDS)-0833, 2021). A site's number counts its element's sites in the structure's order.", "The gradients are those of the magnetic state, whose order, uneven filling of the orbitals or slight distortion can give a site a gradient or an asymmetry that the structure's symmetry forbids. Where it makes a site's atoms differ, the largest is given. An NQR line leaves out the hyperfine field of that order, which would split it.", "Our tests had no ²H, and no ¹⁴N in a molecule. Where water or a CH₃, NH₃ or NH₄ group turns, a measured coupling is an average, and can be far smaller.", "The remaining notes are on the crystal's structure and ground state.", "Without a U, the gap in r²SCAN+rVV10 of a compound with moments on an open d shell can be several times too narrow.", "r²SCAN+rVV10 can choose the wrong magnetic order, or give one to a crystal that really has none."], "caution": "Some of these results are doubtful; see the notes after them.", "values": {"sites": {"Mn": {"Vzz_1e21_V_per_m2": -4.48, "asymmetry": 0.82, "Vzz_axis": "towards a neighbouring O", "isotope": "55Mn", "quadrupole_coupling_size_MHz": 35.8, "highest_NQR_line_MHz": 9.74}, "C1": {"Vzz_1e21_V_per_m2": 3.46, "asymmetry": 0.12}, "C2": {"Vzz_1e21_V_per_m2": 1.82, "asymmetry": 0.46}, "C3": {"Vzz_1e21_V_per_m2": 2.95, "asymmetry": 0.66}, "C4": {"Vzz_1e21_V_per_m2": -1.3, "asymmetry": 0.85}, "C5": {"Vzz_1e21_V_per_m2": 3.0, "asymmetry": 0.94}, "C6": {"Vzz_1e21_V_per_m2": 3.19, "asymmetry": 0.08}, "C7": {"Vzz_1e21_V_per_m2": 1.89, "asymmetry": 0.32}, "O1": {"Vzz_1e21_V_per_m2": -12.1, "asymmetry": 0.84, "isotope": "17O", "quadrupole_coupling_size_MHz": 7.47, "highest_NQR_line_MHz": 2.03}, "O2": {"Vzz_1e21_V_per_m2": 25.8, "asymmetry": 0.12, "isotope": "17O", "quadrupole_coupling_size_MHz": 16.0, "highest_NQR_line_MHz": 4.78}, "N1": {"Vzz_1e21_V_per_m2": -10.2, "asymmetry": 0.81, "isotope": "14N", "quadrupole_coupling_size_MHz": 5.05, "highest_NQR_line_MHz": 4.81}, "N2": {"Vzz_1e21_V_per_m2": -7.88, "asymmetry": 0.36, "isotope": "14N", "quadrupole_coupling_size_MHz": 3.9, "highest_NQR_line_MHz": 3.27}, "H1": {"Vzz_1e21_V_per_m2": 2.87, "asymmetry": 0.04, "isotope": "2H", "quadrupole_coupling_size_MHz": 0.198, "highest_NQR_line_MHz": 0.151}, "H2": {"Vzz_1e21_V_per_m2": 2.91, "asymmetry": 0.08, "isotope": "2H", "quadrupole_coupling_size_MHz": 0.201, "highest_NQR_line_MHz": 0.155}, "H3": {"Vzz_1e21_V_per_m2": 3.73, "asymmetry": 0.16, "isotope": "2H", "quadrupole_coupling_size_MHz": 0.258, "highest_NQR_line_MHz": 0.204}, "H4": {"Vzz_1e21_V_per_m2": 3.47, "asymmetry": 0.2, "isotope": "2H", "quadrupole_coupling_size_MHz": 0.24, "highest_NQR_line_MHz": 0.192}, "H5": {"Vzz_1e21_V_per_m2": 2.81, "asymmetry": 0.08, "isotope": "2H", "quadrupole_coupling_size_MHz": 0.194, "highest_NQR_line_MHz": 0.15}, "H6": {"Vzz_1e21_V_per_m2": 2.82, "asymmetry": 0.07, "isotope": "2H", "quadrupole_coupling_size_MHz": 0.195, "highest_NQR_line_MHz": 0.15}, "H7": {"Vzz_1e21_V_per_m2": 3.01, "asymmetry": 0.2, "isotope": "2H", "quadrupole_coupling_size_MHz": 0.208, "highest_NQR_line_MHz": 0.166}}}, "structure": {"cell": {"a": 11.897, "b": 17.452, "c": 6.619}, "sites": [["Mn", "4a", 0, 0, -0.0039], ["C", "8c", 0.0407, 0.2778, 0.0338], ["C", "8c", 0.0566, 0.356, 0.032], ["C", "8c", 0.0961, 0.1465, 0.1162], ["C", "8c", 0.1214, 0.2285, 0.1164], ["C", "8c", 0.1543, 0.3883, 0.1158], ["C", "8c", 0.2206, 0.2601, 0.1937], ["C", "8c", 0.2371, 0.3386, 0.1936], ["O", "8c", 0.0199, 0.1196, 0.0045], ["O", "8c", 0.119, 0.0244, 0.2509], ["N", "8c", 0.1552, 0.0991, 0.2339], ["N", "8c", 0.1675, 0.4663, 0.1271], ["H", "8c", 0.0357, 0.2534, 0.4726], ["H", "8c", -0.0073, 0.3932, 0.9683], ["H", "8c", 0.1294, 0.503, 0.5173], ["H", "8c", 0.1974, 0.1194, 0.3558], ["H", "8c", 0.1848, 0.1375, 0.7507], ["H", "8c", 0.2127, 0.2765, 0.7501], ["H", "8c", 0.2461, 0.4853, 0.1645]], "relaxed_in": "r²SCAN+rVV10", "starting_structure": "a measured one from the Crystallography Open Database"}, "ground_state": {"method": "r²SCAN+rVV10", "program": "dft", "energy_above_hull_meV_per_atom": 244, "magnetic_order": "antiferromagnetic"}, "notes_on_the_results": {"notes": ["By Löwdin's projections, Mn's d orbitals hold 5.25 electrons, and dxy + dx²−y² − (dxz + dyz)/2 − dz² is −0.02, with z along the axis of Vzz. These counts move charge from anions to cations, so they compare only between sites with like neighbours, and to about 0.03 electron. A positive imbalance makes Vzz more positive, but uneven p orbitals, which aren't counted, often outweigh it.", "Where the asymmetry is near 1, Vzz's sign and axis say little.", "The remaining notes are on the crystal's structure and ground state.", "Its volume ends 6% smaller than in the measured structure from which it began. The calculation leaves out thermal and zero-point expansion."]}, "run_times": {"this_property": ["r²SCAN+rVV10 single point with electric field gradients (74 atoms, 72 k-points, spin-polarised): 2.8 min on 16 vCPUs (AMD EPYC).", "r²SCAN+rVV10 single point (74 atoms, 72 k-points, spin-polarised): 3.7 min on 16 vCPUs (AMD EPYC).", "Together these used 1.7 vCPU-hours."]}}